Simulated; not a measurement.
{"formula": "GaGe2Sb", "space_group": "I-42d", "property": "a calculation that gave no result", "of": {"calculation": "an absorption spectrum with spin–orbit coupling", "settings": {"gap": "HSE06", "wavelength": 589, "thickness": 500}}, "method": {"name": "an absorption spectrum with spin–orbit coupling, for the crystal as relaxed in r²SCAN+rVV10", "program": "dft"}, "notes": ["The remaining notes are on the crystal's structure and ground state.", "The ground state's two gaps alone don't show whether spin–orbit coupling has inverted the bands."], "caution": "The crystal's structure or ground state is in some doubt; see the notes after the results.", "structure": {"cell": {"a": 5.894, "c": 11.834}, "sites": [["Ga", "4a", 0, 0, 0], ["Ge", "8d", 0.2203, 0.25, 0.125], ["Sb", "4b", 0, 0, 0.5]], "relaxed_in": "r²SCAN+rVV10", "starting_structure": "a calculated one from the Alexandria database"}, "ground_state": {"method": "r²SCAN+rVV10", "program": "dft", "energy_above_hull_meV_per_atom": 111, "magnetic_order": "none"}, "notes_on_the_results": {"notes": ["With spin–orbit coupling r²SCAN's bands have no gap, against 0.06 eV without it, and a metal's spectrum with the coupling hasn't been set up here.", "The remaining notes are on the crystal's structure and ground state.", "In r²SCAN+rVV10, a gap as narrow as this crystal's is often half the real one, or less."]}, "run_times": {"this_calculation": ["r²SCAN single point, 2 runs (8 atoms): 7 s (75 k-points) and 15 s (432 k-points) on 4 vCPUs (AMD EPYC).", "r²SCAN single point with band energies, 4 runs (8 atoms, 245 k-points): from 12 s (bands at 15 k-points) to 29 s (bands at 105 k-points) on 4 vCPUs (AMD EPYC), summing to 67 s.", "r²SCAN+SOC single point with band energies (8 atoms, 147 k-points, with a search for the band edges over many further k-points): 47 s on 16 vCPUs (AMD EPYC).", "Together these used 18 vCPU-minutes."]}}